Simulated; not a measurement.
{"film": "CuAl", "face": "η₂-CuAl(001)", "precursor": "[Cu(iPr-amd)]2", "co_reactants": ["Al(C2H5)3"], "abbreviations": {"HiPr-amd": "N,N'-diisopropylacetamidine, C8H18N2", "iPr-amd": "N,N'-diisopropylacetamidinate, C8H17N2"}, "about": "A calculated cycle of thermal atomic layer deposition (ALD), in growth on one face of the film itself, so it says nothing of nucleation on another material. Its values are calculated, and use a measurement only where they say so. The precursor and the process may never have been tried, and volatility wasn't calculated. * marks an adsorbed species, (g) a gas and (s) a solid. Formulas show which atoms are joined, and no multiple bonds.", "caveat": "In rev-vdW-DF2's tests of this slab with Cl, CO and an adatom, a finer k-mesh than the energies' moved an energy of adsorption by up to 0.02 eV (1.6%), a wider cell (where the site was the same) by 0.01 eV (1.1%), and more held layers by 0.05 eV (3.6%), where the percentages are of those energies' mean size. The film is taken to be this form of the crystal, though it may grow in another, or be amorphous.", "series": ["Thermal ALD on η₂-CuAl(001) with Al(C2H5)3, in which the metal's precursor changes", "Thermal ALD on η₂-CuAl(001) from [Cu(iPr-amd)]2, in which the co-reactant changes", "Thermal ALD from [Cu(iPr-amd)]2 and Al(C2H5)3, in which the film or its face changes"], "conditions": "[Cu(iPr-amd)]2 at 10 Pa for 2 s, then Al(C2H5)3 at 100 Pa for 10 s, each followed by 5 s in vacuum. Single Cu(iPr-amd) units are in equilibrium with larger molecules, which are taken to land as such units with no barrier. Single Al(C2H5)3 units are in equilibrium with larger molecules, which are taken to land as such units with no barrier.", "method": {"slab": "The slab was cut from the crystal at rev-vdW-DF2's lattice (a = 12.064, b = 4.085, c = 6.914 Å), and is 11.3 Å thick, with its lowest 70% of atoms held and Al and Cu outermost. That cell is monoclinic, with β = 124.9°. In rev-vdW-DF2 it had the lowest surface energy of 43 endings of 6 low-index faces that aren't polar, each in its smallest cell, at chemical potentials midway between those of the film's equilibria with its two neighbouring solids.", "dft": "Plane-wave PAW DFT in our DFT code. Each adsorbed fragment and each step was calculated alone on a slab about 11 to 14 Å wide. Learned potentials proposed poses and paths, and rev-vdW-DF2 gave the structures and the adsorbates' harmonic vibrations. r²SCAN+rVV10, optB88-vdW and RPBE are single points on those. optB88-vdW is close kin to rev-vdW-DF2, so their agreement shows little. RPBE has no dispersion, and can leave a molecule unbound on those structures, which acts as a false barrier to its landing, so its kinetics means little for bulky precursors.", "network": "The steps were listed by rule: the loss of each ligand, the scissions of small fragments, chosen transfers of H and of ligands, and the ways to volatile products. A step outside that list may be faster. A metal complex or silane that any of our cycles doses is taken only in the pose in which it lands, even where a step makes it on the face. Some have a form that is lower by 0.2 to about 2 eV, so such a step can be far too slow. A larger ligand breaks down only by the one or two routes that a rough search with the learned potential PET-MAD found easiest, and takes H in one order. That choice matters: for one Ru precursor, adding other cycles' carbon fragments cut the growth 7 to 600 times, and the precursor's own deposition thousands of times. The co-reactant by itself runs on all this cycle's steps, which depend on the precursor's ligands, so its own deposit, and whether growth counts as self-limited, can differ greatly between cycles on one face.", "rates": "Harmonic transition-state theory, on the adsorbates' own modes less a saddle's lowest, with those under 50 cm⁻¹ raised to that, and ideal gases with their full entropy. There's no tunnelling, and equivalent paths count once. Diffusion and a molecule's landing in its adsorbed state are assumed to have no barrier. An atom joins or leaves a solid, with no barrier, as a bare adatom. On a flat face a lone one usually lies well above the solid, so the last ligand may leave more easily at a real step or island. A metal atom can also do so with one of the face's O, as at a kink, and in a further run with one halogen. Either can give etching, which may or may not be real. Where DFT's layers of a compound film's own elements, or of Al or Zn, gather into islands, atoms also pass straight between those and the solids, which can speed etching as well as growth, though a step's values are a lone adatom's. Other atoms first have to leave theirs.", "simulation": "Our own mean-field rate equations, with 15 sites a nm² and nothing fitted to measurements, ran from the clean face for up to 100 cycles. Residues can go on building up for thousands, so even a growth that isn't marked as still changing may later fall, or stop. By-products never return, one with a metal, Si or B but no C or H leaves no faster than its vapour pressure in that functional allows (where it isn't also a reactant, and the calculated solids and 100 Pa of O2 can make it up; RPBE's is often many powers of ten above the others', and can give false etching), and the face keeps its structure. In a cycle, residues stay on top and block the face, and a solid that their chemical potentials favour is only noted. The precursor was also run by itself, on the steps that all its cycles on this face share, and once more with its metal's carbides, nitrides, oxides and phosphides free to grow and one atomic layer of the film within reach. Any carbon of its own can also become graphite, with no barrier, in a third such run, and in no other. In those three its own O, and its N except on a nitride, are crowded as its other fragments are. No other solid has a surface of its own, so the model can miss the growth of an oxide that ends a real window. The cycles ended sooner only where they repeated exactly, or were very slow to integrate. Any others are marked as still changing if their deposit varied by over 5% plus 0.005 atoms a nm² in the last 30, unless they swing. A swing's mean can depend on the time steps. The metal and each calculated compound of the film's two elements can grow, with no barrier to nucleation or to mixing, though a bare metal atom reaches a compound only through its pure solid, and one atomic layer of the earlier film can react in each cycle, or in the whole of a reactant's run by itself. Many windows rest on that depth. Bare foreign adatoms that are under 1e-20 a site name no solid, unless the face also holds islands of them, or bare carbon chains.", "crowding": "A fragment's binding weakens as in DFT's layers of it, or of one with the same two or more atoms other than H, and steeply beyond the densest, which a small cell can make too sharp for a large ligand. Any other, and NH3, is raised by the layer's spreading pressure times its van der Waals footprint, and if it's volatile by at most its binding. Any attraction in DFT's layers is left out, unless single atoms gather into islands. A gas with a calculated vapour pressure counts as volatile above 1e-4 Pa, a sharp switch that can itself start or stop the growth. Only this cycle's own layers lend their curves, so another cycle on this face may crowd the same fragment differently. A molecule that may lie on top of the layer takes almost no room, so one that evaporates slowly can pile up past a layer. A metal complex's saddle is raised as its reactants are, and any other by the mean of its two sides. There are no hydrogen bonds between unlike species, so NH3 and H2O are hindered too much. In 5678 of our rev-vdW-DF2 calculations of a fragment or a saddle in a layer of another, made after this rule was chosen, the mean rise was 0.52 eV, and 0.80 eV by this rule, whose mean error was 0.50 eV (77% of the rises' mean size). 40% of those layers were of O, CO, Cl or F, and 75% on pure metals. A full layer can jam, since a step's products need their whole size in it, which can give a false lack of growth. Growth can be very sensitive to those sizes: making one residue 7% smaller cut one cycle's a hundredfold, and giving fragments that differ only in H their own sizes, in place of one, moved some onsets by over 200 K, in several functionals alike. The model also assumes that H crowds only H, that bare metal atoms crowd only each other, that a co-reactant's own O, N, halogen, Si, B, Al or Zn species crowd only each other (but for O beside a halide or oxide precursor), and that all the rest crowd each other. In DFT's layers those groups do crowd each other. The assumption stands in for a real layer's defects and for reactions on top of it, so the groups' amounts can add up to more than a real face holds. One further run has a single group. Where a layer was calculated in two cells, and its lone fragment binds more strongly in the wider one than in the narrower, that gain is left out, as is any smaller repulsion."}, "checks_against_measurements": ["This model missed our pass mark against published processes (70% of each outcome right, and temperatures within 50 K, better than guessing their median and 75% in order). So did an earlier version, whose cases guided its changes. It ran at its own doses, on flat faces, and is fitted to no case, but wasn't built blind to any. Growth counted, self-limited or not, at any temperature that the paper tried, unless one foreign solid stayed favoured. The figures are rev-vdW-DF2's. Its new cases are too few for a pass. Of 6 processes that grew the metal, it grew it in 3, but all of those are just old cases with one more dose. In 6 that grew an oxide or a nitride, it grew no metal, but nothing else either. For 7 precursors, its temperatures of decomposition were a mean 219 K from the published ones (42% of the absolute temperature; +162 K with its sign), or 120 K (23%; +40 K) if their carbon can become graphite, against 85 K for guessing their median. Many of the published ones are only upper bounds, and one is disputed. On the old cases, which are no test of the changes, it grew the metal in 19 of the 24 that did (RPBE in 4, and rev-vdW-DF2 in 2 if every adsorbate crowds every other), and wrongly in 3 of the 11 that didn't. It was off by 78 K (16%; +58 K) in 18 lowest reported temperatures of growth, against 47 K for guessing, and by 267 K (50%; +255 K) in 8 of decomposition, or 126 K (24%; +37 K) with graphite, against 86 K. Temperatures outside 50 to 650 °C count as those ends, and without graphite 9 of the 15 precursors didn't decompose below 650 °C. Most of the processes that grew the metal burn the ligands of Ru, Rh or Ir, and none confirms the model's growth from a chloride, or of a silicide or an aluminide.", "The model also missed our pass mark on published processes for Co, Cu, Ni, Pt, W and four nitrides, with no silicide or aluminide among them. They were listed beforehand, but the model was then changed after runs on closely related cycles, and a few weren't calculated. In rev-vdW-DF2 it grew the metal in 13 of 15 that did (7 if every adsorbate crowds every other, and 4 in RPBE), though two of those were only a Cu precursor's own decomposition. The count stayed at 13 until more of nitrogen's steps were added, which made it 14, but that came after these results had been seen, so the gain is no test. It grew the metal in just 2 of 12 more that had been set aside as poorer tests. It grew a conducting nitride in 2 of 10 that did, and only from 450 °C. Of 28 that gave an oxide, another nitride or nothing, it wrongly grew the conductor in 11 (4 with that crowding), and nothing in 14. With O₂ or O₃ as the only co-reactant, all 12 processes of Co, Cu, Ni and W really gave oxides, but it gave the metal in 7. It was off by a mean 122 K (23% of the absolute temperature; +89 K with its sign) in 11 lowest reported temperatures of growth, most of all on the nitrides, against 79 K for guessing their median. In 11 temperatures of decomposition, many only bounds and none on Cu or Ni, it was off by 264 K (51%; +264 K), or 135 K (26%; +84 K) with graphite, against 66 K. Those figures count as 650 °C the 2 that didn't grow below that, and the 7 that didn't decompose (1 with graphite).", "Against the tabulated enthalpies of 26 whole reactions of 12 precursors (halides, carbonyls and RuO₄), for each molecule of precursor, the mean absolute error was 1.57 eV (47% of the mean size) in rev-vdW-DF2, 1.59 (47%) in r²SCAN+rVV10, 1.94 (57%) in optB88-vdW and 1.76 (52%) in RPBE. Every one was too far uphill in every method, so the methods' spread doesn't show this error. VASP repeated three of them in all but RPBE, and was a further 0.05 to 0.36 eV uphill (2% to 13% of the error). In rev-vdW-DF2, 93 differences between them of over 0.3 eV (5.1 on average) were 15% off, and 95% had the right sign. So rev-vdW-DF2 missed our pass mark (0.5 eV and 15%). For 3 that burn two precursors' ligands, the mean absolute error was 5.53 eV (8.9% of the mean size) in rev-vdW-DF2, 4.46 (7.1%) in r²SCAN+rVV10, 5.67 (9.1%) in optB88-vdW and 4.88 (7.8%) in RPBE. So rev-vdW-DF2 missed our pass mark (the same).", "Against 15 barriers of small molecules on Ru, Rh, Ir and NiAl, derived from measurements (three are those of functionals that match molecular beams, one of them RPBE), the mean absolute error was 0.41 eV (46% of the mean size) in rev-vdW-DF2, 0.50 (55%) in r²SCAN+rVV10, 0.35 (39%) in optB88-vdW and 0.16 (18%) in RPBE. On average rev-vdW-DF2 put the 7 from the gas 0.56 eV (77%) too low, the 5 splittings on the surface 0.29 eV (31%) too low and the 3 recombinations 0.28 eV (22%) too high. In rev-vdW-DF2, 29 differences between them of over 0.2 eV (0.87 on average) were 58% off, and 86% had the right sign. So rev-vdW-DF2 missed our pass mark (0.2 eV and 25%, with differences under 50% off and 85% right in sign). RPBE met it. Trends between faces are barely tested. No measured case had a halogen, a precursor or a large ligand, or was on Mo or a silicide.", "Against 9 binding energies of H, O and small molecules on Ru, Rh and Ir, derived from measurements, the mean absolute error was 0.33 eV (29% of the mean size) in rev-vdW-DF2, 0.49 (43%) in r²SCAN+rVV10, 0.33 (29%) in optB88-vdW and 0.29 (25%) in RPBE. In rev-vdW-DF2, all of them were too strong. RPBE's error is mostly that of NH₃ and two alkanes, which it binds too weakly or not at all. In rev-vdW-DF2, 7 differences between them of over 0.2 eV (0.61 on average) were 25% off, and 100% had the right sign. So rev-vdW-DF2 missed our pass mark (0.2 eV and 25%, with differences under 50% off and 85% right in sign). Trends between faces are barely tested. No measured case had a halogen, a precursor or a large ligand, or was on Mo or a compound."], "this_network": {"fragments": 85, "steps": {"with a saddle": 116}, "layers": 15}, "how_steps_are_given": "Each functional's list is the reaction energy and the barrier (electronic, in eV), and log10 of the rate constant per second at 200, 300 and 400 °C. All are for the bare face, and count from reactants that lie apart, so crowding changes them. A rate is the constant times each reactant's coverage, and a landing's is for one site at its dose's pressure. The bonds and the prefactor are rev-vdW-DF2's, and the prefactor goes with the electronic barrier at 300 °C. The lists of fastest steps rank only scissions, chosen transfers and desorption, and not additions or most other reverse steps, which may be faster.", "cycle": {"simulation": "rev-vdW-DF2's at 400 °C", "outcome": "the cycles deposit an excess of the co-reactant's metal, off the film's composition, with solid C favoured; the co-reactant by itself, from the clean face, goes on depositing its own metal", "its last cycle's balance for each Cu atom, to two figures, without traces but with side reactions, which an endless supply of gas can make huge": "0.5 [Cu(iPr-amd)]2(g) + 290 Al(C2H5)3(g) → 0.054 Cu2Al3(s) + 0.85 CuAl2(s) + 0.037 CuAl(s) + 290 Al(s) + 0.95 Al(iPr-amd)(C2H5)2(g) + 840 C2H4(g) + 15 C2H6(g) + 2.8 C2H2(g) + 0.047 HCN(g) + 420 H2(g) + 0.05 CH3(g)", "route": "One closed route along that cycle's net flows, for one unit of CuAl2. Others run beside it, so its net reaction needn't be the balance.", "net": {"reaction": "1/2 [Cu(iPr-amd)]2(g) + 3 Al(C2H5)3(g) → CuAl2(s) + Al(iPr-amd)(C2H5)2(g) + 7/2 C2H4(g) + 7/2 C2H6(g)", "electronic energy, and free energy at 200, 300 and 400 °C with each gas at 1 bar, in eV": {"rev-vdW-DF2": [-2.15, -4.89, -5.43, -5.95], "r²SCAN+rVV10": [-2.18, -4.92, -5.46, -5.98], "optB88-vdW": [-1.86, -4.61, -5.15, -5.67], "RPBE": [-2.5, -5.24, -5.78, -6.31]}, "agreement": "The functionals agree on the sign at 300 °C, where they differ by up to 0.63 eV, or 12% of its mean size.", "by_other_methods": {"about": "Enthalpy at 298 K, partly from measurement. The gases and the solid's free atoms are in each method, in Gaussians, with rev-vdW-DF2's vibrations. The atoms condense by their elements' measured enthalpies of sublimation (CRC Handbook, 2000), and a compound forms from its elements in rev-vdW-DF2. It has no spin–orbit coupling, whose lowering of a heavy atom would put deposition further downhill. No rate or simulation uses it. Against the tabulated enthalpies of 12 reductions of gaseous halides and oxides by H₂, the mean absolute error was 0.46 eV (20% of the mean size) in ωB97M-V, 0.55 (23%) in ωB97M(2) and 0.35 (15%) in CCSD(T). So ωB97M-V missed our pass mark (0.5 eV and 15%). On the 26 reactions by which the slabs' methods were checked, the mean absolute error was 0.72 eV (21% of the mean size) in ωB97M-V, 0.85 (25%) in ωB97M(2) and 0.32 (9.4%) in CCSD(T). On the 3 that burn ligands, the mean absolute error was 1.68 eV (2.7% of the mean size) in ωB97M-V, 1.68 (2.7%) in ωB97M(2) and 0.32 (2.1%) in CCSD(T) (on the 1 that gave a value). No scored case had Rh or Ir.", "enthalpy_at_25_°C_eV": {"ωB97M-V": -1.94, "ωB97M(2)": -1.67}}}, "doses": [{"dose": "[Cu(iPr-amd)]2", "sum": "3 Al(s) + 1/2 [Cu(iPr-amd)]2(g) → CuAl2(s) + Al(iPr-amd)*", "steps": [{"step": "[Cu(iPr-amd)]2(g) → 2 Cu(iPr-amd)*", "times": "1/2", "rev-vdW-DF2": [-4.18, 0.0, 3.6, 3.6, 3.5], "r²SCAN+rVV10": [-4.56, 0.0, 3.6, 3.6, 3.5], "optB88-vdW": [-4.41, 0.0, 3.6, 3.6, 3.5], "RPBE": [-1.77, 0.0, 3.6, 3.6, 3.5]}, {"step": "Cu(iPr-amd)* → Cu* + iPr-amd*", "rev-vdW-DF2": [-0.21, 0.81, 3.8, 5.3, 6.4], "r²SCAN+rVV10": [0.0, 1.06, 1.2, 3.2, 4.6], "optB88-vdW": [-0.29, 0.73, 4.7, 6.0, 7.0], "RPBE": [-0.18, 0.96, 2.3, 4.0, 5.3], "bonds_at_the_saddle": "Cu–N 3.22 Å", "log10_prefactor": 12.5}, {"step": "Al(s) → Al*", "times": "3", "reaction_energy_eV": {"rev-vdW-DF2": 0.15, "r²SCAN+rVV10": 0.38, "optB88-vdW": 0.03, "RPBE": 0.23}}, {"step": "Al* + iPr-amd* → Al(iPr-amd)*", "rev-vdW-DF2": [0.44, 1.07, 1.5, 3.5, 4.9], "r²SCAN+rVV10": [0.37, 1.17, 0.4, 2.6, 4.1], "optB88-vdW": [0.51, 1.11, 1.1, 3.1, 4.6], "RPBE": [0.43, 1.29, -0.8, 1.5, 3.2], "bonds_at_the_saddle": "Al–N 2.53 Å", "log10_prefactor": 12.9}, {"step": "Cu* → Cu(s)", "reaction_energy_eV": {"rev-vdW-DF2": -0.56, "r²SCAN+rVV10": -0.84, "optB88-vdW": -0.5, "RPBE": -0.47}}, {"step": "1/2 Cu(s) + Al* → 1/2 CuAl2(s)", "times": "2", "reaction_energy_eV": {"rev-vdW-DF2": -0.4, "r²SCAN+rVV10": -0.62, "optB88-vdW": -0.28, "RPBE": -0.46}}]}, {"dose": "Al(C2H5)3", "sum": "Al(iPr-amd)* + 3 Al(C2H5)3(g) → 3 Al(s) + Al(iPr-amd)(C2H5)2(g) + 7/2 C2H4(g) + 7/2 C2H6(g)", "steps": [{"step": "Al(C2H5)3(g) → Al(C2H5)3*", "times": "3", "rev-vdW-DF2": [-1.5, 0.0, 4.9, 4.8, 4.8], "r²SCAN+rVV10": [-1.74, 0.0, 4.9, 4.8, 4.8], "optB88-vdW": [-1.55, 0.0, 4.9, 4.8, 4.8], "RPBE": [-0.22, 0.0, 1.0, 0.8, 0.6]}, {"step": "Al(C2H5)3* → Al(C2H5)2* + C2H5*", "times": "3", "rev-vdW-DF2": [-0.4, 0.02, 11.9, 11.9, 12.0], "r²SCAN+rVV10": [-0.27, 0.05, 11.6, 11.7, 11.8], "optB88-vdW": [-0.42, 0.02, 11.9, 12.0, 12.0], "RPBE": [-0.47, 0.0, 12.3, 12.3, 12.3], "bonds_at_the_saddle": "Al–C 2.71 Å", "log10_prefactor": 12.2}, {"step": "Al(C2H5)2* → Al(C2H5)* + C2H5*", "times": "3", "rev-vdW-DF2": [-0.25, 0.32, 9.6, 10.2, 10.6], "r²SCAN+rVV10": [-0.01, 0.45, 8.2, 9.1, 9.6], "optB88-vdW": [-0.35, 0.26, 10.2, 10.7, 11.0], "RPBE": [-0.43, 0.31, 9.7, 10.3, 10.7], "bonds_at_the_saddle": "Al–C 3.46 Å", "log10_prefactor": 13.0}, {"step": "Al(iPr-amd)* + C2H5* → Al(iPr-amd)(C2H5)*", "rev-vdW-DF2": [-0.62, 0.48, 8.5, 9.4, 10.0], "r²SCAN+rVV10": [-0.79, 0.36, 9.8, 10.5, 10.9], "optB88-vdW": [-0.67, 0.47, 8.5, 9.4, 10.1], "RPBE": [-0.13, 0.15, 11.8, 11.6, 11.5], "bonds_at_the_saddle": "Al–C 2.89 Å", "log10_prefactor": 13.6}, {"step": "Al(iPr-amd)(C2H5)* + C2H5* → Al(iPr-amd)(C2H5)2*", "rev-vdW-DF2": [1.22, 1.34, -1.6, 1.1, 2.9], "r²SCAN+rVV10": [1.27, 1.27, -1.1, 1.4, 3.1], "optB88-vdW": [1.18, 1.41, -2.3, 0.5, 2.4], "RPBE": [1.33, 1.33, -1.8, 0.8, 2.6], "bonds_at_the_saddle": "Al–C 2.81 Å", "log10_prefactor": 12.8}, {"step": "Al(iPr-amd)(C2H5)2* → Al(iPr-amd)(C2H5)2(g)", "rev-vdW-DF2": [1.25, 1.25, 9.7, 11.9, 13.1], "r²SCAN+rVV10": [1.31, 1.31, 9.0, 11.4, 13.0], "optB88-vdW": [1.51, 1.51, 6.9, 9.6, 11.5], "RPBE": [-1.27, 0.0, 13.0, 13.1, 13.1], "log10_prefactor": 22.9}, {"step": "C2H5* → C2H4* + H*", "times": "7/2", "rev-vdW-DF2": [0.14, 1.32, -0.4, 1.8, 3.3], "r²SCAN+rVV10": [0.28, 1.39, -1.2, 1.1, 2.7], "optB88-vdW": [0.04, 1.36, -0.9, 1.4, 3.0], "RPBE": [0.29, 1.49, -2.2, 0.2, 2.0], "bonds_at_the_saddle": "C–H 1.64 Å", "log10_prefactor": 13.3}, {"step": "C2H4* → C2H4(g)", "times": "7/2", "rev-vdW-DF2": [1.38, 1.38, 2.6, 5.0, 6.7], "r²SCAN+rVV10": [1.38, 1.38, 2.6, 5.1, 6.8], "optB88-vdW": [1.48, 1.48, 1.5, 4.2, 6.0], "RPBE": [0.81, 0.81, 8.6, 10.0, 11.0], "log10_prefactor": 17.2}, {"step": "Al(C2H5)* + H* → Al* + C2H6*", "times": "7/2", "rev-vdW-DF2": [-0.15, 1.24, -0.5, 1.8, 3.4], "r²SCAN+rVV10": [-0.19, 1.14, 0.6, 2.7, 4.2], "optB88-vdW": [-0.08, 1.38, -1.9, 0.6, 2.4], "RPBE": [-0.15, 1.34, -1.5, 1.0, 2.7], "bonds_at_the_saddle": "Al–C 2.26 Å, C–H 1.53 Å", "log10_prefactor": 12.8}, {"step": "Al* + C2H5* → Al(C2H5)*", "times": "1/2", "rev-vdW-DF2": [0.22, 0.54, 6.8, 7.8, 8.5], "r²SCAN+rVV10": [0.18, 0.54, 6.8, 7.8, 8.5], "optB88-vdW": [0.24, 0.56, 6.6, 7.6, 8.3], "RPBE": [0.0, 0.64, 5.7, 6.9, 7.8], "bonds_at_the_saddle": "Al–C 3.22 Å", "log10_prefactor": 12.5}, {"step": "C2H6* → C2H6(g)", "times": "7/2", "rev-vdW-DF2": [0.22, 0.22, 11.7, 11.9, 12.1], "r²SCAN+rVV10": [0.24, 0.24, 11.5, 11.8, 12.0], "optB88-vdW": [0.28, 0.28, 11.1, 11.5, 11.7], "RPBE": [-0.11, 0.0, 13.0, 13.1, 13.1], "log10_prefactor": 13.9}, {"step": "Al* → Al(s)", "times": "3", "reaction_energy_eV": {"rev-vdW-DF2": -0.15, "r²SCAN+rVV10": -0.38, "optB88-vdW": -0.03, "RPBE": -0.23}}]}]}, "competing_reactions": {"fastest_steps_of_each_reactant_and_ligand": {"Cu(iPr-amd)*": [{"step": "Cu(iPr-amd)* → Cu* + iPr-amd*", "values": "as above"}, {"step": "Cu(iPr-amd)* → Cu(CH3CH(CH3)NC(CH2)NCH(CH3)CH3)* + H*", "rev-vdW-DF2": [0.15, 1.22, 1.8, 3.7, 5.1], "r²SCAN+rVV10": [0.27, 1.24, 1.6, 3.6, 4.9], "optB88-vdW": [0.04, 1.24, 1.6, 3.6, 4.9], "RPBE": [0.4, 1.6, -2.2, 0.4, 2.3], "bonds_at_the_saddle": "C–H 1.59 Å", "log10_prefactor": 14.5}, {"step": "Cu(iPr-amd)* + H* → Cu* + HiPr-amd*", "rev-vdW-DF2": [0.21, 1.36, -1.3, 1.2, 2.9], "r²SCAN+rVV10": [0.45, 1.39, -1.6, 0.9, 2.7], "optB88-vdW": [0.17, 1.49, -2.6, 0.1, 2.0], "RPBE": [0.45, 1.44, -2.1, 0.5, 2.4], "bonds_at_the_saddle": "Cu–N 2.07 Å, N–H 1.41 Å", "log10_prefactor": 13.2}, {"step": "Cu(iPr-amd)* → Cu(iPr-amd)(g)", "rev-vdW-DF2": [4.29, 4.29, -24.9, -17.2, -11.7], "r²SCAN+rVV10": [4.74, 4.74, -29.7, -21.1, -15.1], "optB88-vdW": [4.44, 4.44, -26.5, -18.5, -12.9], "RPBE": [2.65, 2.65, -7.5, -2.8, 0.5], "log10_prefactor": 20.6}], "Al(C2H5)3*": [{"step": "Al(C2H5)3* → Al(C2H5)2* + C2H5*", "values": "as above"}, {"step": "Al(C2H5)3* → Al(C2H5)3(g)", "rev-vdW-DF2": [1.5, 1.5, 3.3, 5.9, 7.7], "r²SCAN+rVV10": [1.74, 1.74, 0.7, 3.8, 5.9], "optB88-vdW": [1.55, 1.55, 2.7, 5.4, 7.3], "RPBE": [0.22, 0.22, 13.0, 13.1, 13.1], "log10_prefactor": 19.1}], "iPr-amd*": [{"step": "iPr-amd* → CH3CH(CH3)NCCH3* + CH3CH(CH3)N*", "rev-vdW-DF2": [0.15, 1.14, 1.1, 3.1, 4.5], "r²SCAN+rVV10": [0.15, 1.31, -0.7, 1.6, 3.2], "optB88-vdW": [0.06, 1.08, 1.8, 3.6, 5.0], "RPBE": [0.15, 1.43, -1.9, 0.6, 2.3], "bonds_at_the_saddle": "C–N 1.95 Å", "log10_prefactor": 13.1}, {"step": "iPr-amd* → CH3CH(CH3)NC(CH2)NCH(CH3)CH3* + H*", "rev-vdW-DF2": [0.36, 1.44, -0.1, 2.2, 3.8], "r²SCAN+rVV10": [0.39, 1.56, -1.4, 1.1, 2.9], "optB88-vdW": [0.31, 1.43, 0.0, 2.2, 3.8], "RPBE": [0.72, 1.8, -3.9, -1.0, 1.1], "bonds_at_the_saddle": "C–H 1.87 Å", "log10_prefactor": 14.8}], "C2H5*": [{"step": "C2H5* → C2H4* + H*", "values": "as above"}, {"step": "C2H5* → CH3CH* + H*", "rev-vdW-DF2": [0.54, 1.71, -4.1, -1.2, 0.8], "r²SCAN+rVV10": [0.73, 1.84, -5.5, -2.4, -0.1], "optB88-vdW": [0.44, 1.75, -4.5, -1.5, 0.6], "RPBE": [0.64, 1.8, -5.0, -1.9, 0.2], "bonds_at_the_saddle": "C–H 1.65 Å", "log10_prefactor": 13.8}, {"step": "C2H5* → CH2* + CH3*", "rev-vdW-DF2": [0.05, 2.33, -11.1, -6.8, -3.9], "r²SCAN+rVV10": [0.14, 2.35, -11.4, -7.1, -4.1], "optB88-vdW": [-0.07, 2.36, -11.5, -7.2, -4.1], "RPBE": [0.08, 2.41, -12.0, -7.6, -4.5], "bonds_at_the_saddle": "C–C 2.25 Å", "log10_prefactor": 13.6}]}, "the_precursor_alone": {"about": "One dose and purge of the precursor on the clean face at 400 °C, in rev-vdW-DF2's simulation.", "gases_given_off_less_taken_up_per_nm2": {"H2(g)": 7.9, "CH3CH(CH3)NCHCH3(g)": 2.7, "[Cu(iPr-amd)]2(g)": -2.5, "CH3CCH(g)": 0.62, "CH2CCH2(g)": 0.22, "C2H2(g)": 0.12, "CH3CH(CH3)NCCH2(g)": 0.097}, "left_on_each_nm2": {"CHCN*": 2.5, "CH2C(CH2)N*": 1.7, "Al(iPr-amd)*": 1.5, "Cu*": 0.51, "C*": 0.44, "Al*": 0.33}, "one_of_its_routes": "26/5 CuAl(s) + [Cu(iPr-amd)]2(g) → 4/5 Cu9Al4(s) + 2 Al(iPr-amd)*", "steps": [{"step": "[Cu(iPr-amd)]2(g) → 2 Cu(iPr-amd)*", "values": "as above"}, {"step": "Cu(iPr-amd)* → Cu* + iPr-amd*", "times": "2", "values": "as above"}, {"step": "Cu* → Cu(s)", "times": "2", "values": "as above"}, {"step": "9/5 CuAl(s) → 1/5 Cu9Al4(s) + Al*", "times": "26/9", "reaction_energy_eV": {"rev-vdW-DF2": 0.4, "r²SCAN+rVV10": 0.63, "optB88-vdW": 0.31, "RPBE": 0.45}}, {"step": "Al* + iPr-amd* → Al(iPr-amd)*", "times": "2", "values": "as above"}, {"step": "9/4 Cu(s) + Al* → 1/4 Cu9Al4(s)", "times": "8/9", "reaction_energy_eV": {"rev-vdW-DF2": -0.84, "r²SCAN+rVV10": -1.13, "optB88-vdW": -0.69, "RPBE": -0.91}}]}, "by_thermodynamics": {"about": "Each reactant's most favourable overall reaction by itself or with the film, whatever its rate, among the calculated solids and this network's gases, by rev-vdW-DF2's free energy at 300 °C.", "[Cu(iPr-amd)]2": {"reaction": "134/5 CuAl(s) + [Cu(iPr-amd)]2(g) → 16/5 Cu9Al4(s) + 5/2 Al4C3(s) + 4 AlN(s) + 17/2 CH4(g)", "electronic energy, and free energy at 200, 300 and 400 °C with each gas at 1 bar, in eV": {"rev-vdW-DF2": [-16.46, -21.68, -22.56, -23.44], "r²SCAN+rVV10": [-18.46, -23.69, -24.56, -25.44], "optB88-vdW": [-18.21, -23.44, -24.31, -25.19], "RPBE": [-13.8, -19.03, -19.9, -20.79]}, "agreement": "The functionals agree on the sign at 300 °C, where they differ by up to 4.66 eV, or 20% of its mean size."}, "Al(C2H5)3": {"reaction": "18/5 CuAl(s) + Al(C2H5)3(g) → 2/5 Cu9Al4(s) + 3/4 Al4C3(s) + 15/4 CH4(g)", "electronic energy, and free energy at 200, 300 and 400 °C with each gas at 1 bar, in eV": {"rev-vdW-DF2": [-2.62, -4.14, -4.41, -4.67], "r²SCAN+rVV10": [-2.96, -4.48, -4.74, -5.01], "optB88-vdW": [-2.78, -4.3, -4.57, -4.83], "RPBE": [-2.06, -3.58, -3.85, -4.11]}, "agreement": "The functionals agree on the sign at 300 °C, where they differ by up to 0.89 eV, or 20% of its mean size."}}, "decomposition_in_the_gas": {"method": "Single points in Gaussian bases in our DFT code, on PBE0-D3(BJ) structures, for the single steps that a search with the learned potential OrbMol-v2 found likeliest. Saddles have transition-state theory's rates, and bonds that break without one a ceiling, from rejoining at every collision. The rates are for 10 Pa of the vapour in 100 Pa of N2, and are forward ones alone, so less is lost where the products rejoin. Surfaces, chains and routes of several steps aren't counted, and can be far faster. Against 5 measured rates of silanes' and aluminium alkyls' eliminations at high pressure, the rates were off by a mean factor of 18.1 in ωB97M-V, 19.8 in PBE0-D3(BJ) and 86.0 in r²SCAN-D4. As free-energy barriers, in ωB97M-V, 8 differences between them of over 0.2 eV (0.68 on average) were 29% off, and 100% had the right sign. So ωB97M-V missed our pass mark (tenfold, with differences under 50% off and 85% right in sign). No transition metal's rate was checked, nor the slowing at low pressure. These rates aren't in the simulation.", "[Cu(iPr-amd)]2": {"fastest_at_400_°C": "Cu(iPr-amd) → CuH + CH3CH(CH3)NC(CH3)NC(CH3)CH3", "doubts": ["These are the rates of the route through single Cu(iPr-amd) alone, and neither the vapour's rate nor a ceiling on it: at 300 °C it's mostly oligomers, which may decompose far faster by themselves."], "log10 of the calculated channels' forward rate per second at 200, 300 and 400 °C": {"ωB97M-V": [-9.6, -4.2, -0.9], "PBE0-D3(BJ)": [-11.1, -5.0, -1.5], "r²SCAN-D4": [-12.3, -6.6, -3.1], "ωB97M(2)": [-13.4, -6.9, -2.8]}, "notes_on_the_results": {"doubts": ["The splitting of Cu2(iPr-amd)2 isn't counted as decomposition. In ωB97M-V, under 0.1% of the formula units in 10 Pa are single Cu(iPr-amd) at 100 °C, and under 0.1% at 400 °C. The total lacks their reactions with each other, and the oligomers' own channels."]}}, "Al(C2H5)3": {"fastest_at_400_°C": "Al(C2H5)3 → AlH(C2H5)2 + C2H4", "log10 of the calculated channels' forward rate per second at 200, 300 and 400 °C": {"ωB97M-V": [-1.5, 2.8], "PBE0-D3(BJ)": [-0.8, 1.6, 3.3], "r²SCAN-D4": [0.5, 2.6, 4.2], "ωB97M(2)": [-2.0, 0.6, 2.4], "CCSD(T)": [-1.8, 0.8, 2.6]}}}}, "simulated_growth": {"about": "Simulated every 25 °C. Growth is the metal's atoms a nm² in the last cycle, and counts from 0.15. It's unlimited, as in chemical vapour deposition, if it's over 30 or if a dose of the precursor by itself still deposits over a quarter as much after 200 to 1,900 s of it, on the shared steps, which lack any traps or routes that this cycle's add. That deposit may then still be changing, by tenfold or more. What one reactant deposits otherwise is named at about that share, and etching is a net loss of the metal. Such rates assume an endless supply of gas. Self-limited growth needn't be saturated, since the cycle may clear the residues that stop a reactant by itself. A window is where growth is self-limited, the metal's share of the deposit is within 9 at.% of the film's, the precursor doesn't go on depositing with its residues, and no foreign solid is named. One is named only if it's favoured at the end of every dose (in unlimited growth, of the precursor's), among the elements and the incomplete set of compounds, nearly all binary, that were calculated. The face also has to hold over one atom a nm² of each of its foreign elements, even if only in whole ligands, so a solid may be favoured within a window too. Of several, the one that gains most for each of its atoms is named, though another may be more stable. Where the cycles swing, and no solid passes that test in all of them, one that passes it in over half of them is named. All four functionals put every checked deposition from a halide, a carbonyl or RuO4 too far uphill, by about half of its enthalpy's mean size, so a lack of growth, or etching, may be false even where they agree.", "doubt": "Any metal from the precursor by itself grows at this compound face's rates, though it would soon cover the face, so such growth may be false. As the precursor lands, a ligand already lets go of much of its hold on the metal, so its binding includes that, and its first barriers aren't those of the whole molecule. Whether a search finds such a form is partly chance, and can make similar precursors' binding differ by over 2 eV. The precursor's carbon has no sink in the model's main runs, so any that stays shuts the face, and limits the growth by assumption. A lack of deposition by the precursor alone, or a window's upper end, is therefore no sign that it's stable. In the other limit, if its carbon can also become graphite with no barrier, which may be too easy, the precursor alone first goes on depositing at 525 °C in rev-vdW-DF2. Only bare C atoms and chains become graphite, so any other fragments can jam the face, and delay that by over 100 K. At 300 to 325 °C in optB88-vdW the cycles don't settle, but swing, and their mean is given. Such swings need the model's uniform layer, and may not be real.", "rev-vdW-DF2": {"outcomes": {"50 to 100 °C": "no growth of CuAl", "125 °C": "no growth of CuAl, with solid C favoured", "150 to 300 °C": "no growth of CuAl, with solid C favoured; the co-reactant by itself, from the clean face, goes on depositing its own metal", "325 °C": "the cycles deposit an excess of the co-reactant's metal, with solid C favoured; the co-reactant by itself, from the clean face, goes on depositing its own metal", "350 °C": "no growth of CuAl, with solid C favoured; the co-reactant by itself, from the clean face, goes on depositing its own metal", "375 °C": "the cycles deposit an excess of the co-reactant's metal, with solid C favoured; the co-reactant by itself, from the clean face, goes on depositing its own metal", "400 to 525 °C": "the cycles deposit an excess of the co-reactant's metal, off the film's composition, with solid C favoured; the co-reactant by itself, from the clean face, goes on depositing its own metal", "550 to 625 °C": "unlimited growth, off the film's composition, with solid C favoured; the co-reactant by itself, from the clean face, goes on depositing its own metal", "650 °C": "unlimited growth, off the film's composition, with solid C favoured; a dose converts or removes nearly all of the main solid within reach, so the amounts may depend on that assumed depth; the co-reactant by itself, from the clean face, goes on depositing its own metal"}, "°C": [100, 150, 200, 250, 300, 350, 400], "Cu in a cycle": [0, 0, 0, 0, 0.069, 0.019, 1.2], "Al in a cycle": [0, 0, 0, 0, 0.16, 0.47, 340], "Cu from the precursor alone, with no sink for its carbon": [0, 0, 0, 0, 0, 0.0081, 0], "Cu from the precursor alone, if its residues can form solids, and its carbon graphite, with no barrier": [0, 0, 0, 0, 0, 0.0079, 0], "atoms from Al(C2H5)3 alone, in one dose after a long exposure of the clean face": [0, 0.3, 6.9, 86, 800, 5200, 26000], "still_changing_in_the_last_cycle": "275 to 400 °C", "earlier_cycles_that_did_grow_where_the_last_doesn't,_if_ten_or_more": {"50 °C": 33, "100 °C": 15, "350 °C": 36}, "C left in broken ligands by its first dose": [3.1, 12, 12, 12, 12, 12, 11], "at_350_°C_where_the_cycles_give_no_growth": {"left_on_each_nm2": {"Al*": 8.4, "CHCN*": 5.5}, "most_limiting_step": "C2H5* → C2H4* + H*, in the dose and purge of Al(C2H5)3. Its barrier on the bare face is 1.32 eV. Made ten times faster both ways, it raises the growth a few cycles later from 0.018 to 0.36, the most of 17 tried that pile up no residue. Over the last 20 of 200 more cycles the mean growth is 0.39 with that haste, and 0.012 without."}}, "r²SCAN+rVV10": {"outcomes": {"50 to 150 °C": "no growth of CuAl", "175 °C": "no growth of CuAl; the co-reactant by itself, from the clean face, goes on depositing its own metal", "200 °C": "no growth of CuAl, with solid Al4C3 favoured; the co-reactant by itself, from the clean face, goes on depositing its own metal", "225 to 375 °C": "no growth of CuAl, with solid C favoured; the co-reactant by itself, from the clean face, goes on depositing its own metal", "400 °C": "the cycles deposit an excess of the co-reactant's metal, with solid C favoured; the co-reactant by itself, from the clean face, goes on depositing its own metal", "425 °C": "the cycles deposit an excess of the co-reactant's metal, off the film's composition, with solid C favoured; the co-reactant by itself, from the clean face, goes on depositing its own metal", "450 to 475 °C": "the cycles deposit an excess of the co-reactant's metal, off the film's composition, with solid AlN favoured; the co-reactant by itself, from the clean face, goes on depositing its own metal", "500 to 525 °C": "the cycles deposit an excess of the co-reactant's metal, off the film's composition, with solid Al4C3 favoured; the co-reactant by itself, from the clean face, goes on depositing its own metal", "550 to 650 °C": "unlimited growth, off the film's composition, with solid C favoured; the co-reactant by itself, from the clean face, goes on depositing its own metal"}, "°C": [100, 150, 200, 250, 300, 350, 400], "Cu in a cycle": [0.0084, 0, 0, 0, 0, 0, 0.1], "Al in a cycle": [0, 0, 0, 0, 0.0085, 0.025, 47], "Cu from the precursor alone, with no sink for its carbon": [0, 0, 0, 0, 0, 0, 0], "Cu from the precursor alone, if its residues can form solids, and its carbon graphite, with no barrier": [0, 0, 0, 0, 0, 0, 0], "atoms from Al(C2H5)3 alone, in one dose after a long exposure of the clean face": [0, 0.042, 1.4, 19, 190, 1400, 7600], "still_changing_in_the_last_cycle": "75 and 350 to 375 °C", "C left in broken ligands by its first dose": [2.8, 11, 12, 14, 11, 12, 11], "at_375_°C_where_the_cycles_give_no_growth": {"left_on_each_nm2": {"Al*": 8.1, "CHCN*": 3.7, "CH2C(CH2)N*": 1.2}, "most_limiting_step": "C2H5* → C2H4* + H*, in the dose and purge of Al(C2H5)3. Its barrier on the bare face is 1.39 eV. Made ten times faster both ways, it raises the growth a few cycles later from 0.0092 to 0.092, the most of 4 tried that pile up no residue. Over the last 20 of 200 more cycles the mean growth is 0.065 with that haste, and 0.0028 without."}}, "optB88-vdW": {"outcomes": {"50 to 125 °C": "no growth of CuAl", "150 °C": "no growth of CuAl, with solid C favoured", "175 to 275 °C": "no growth of CuAl, with solid C favoured; the co-reactant by itself, from the clean face, goes on depositing its own metal", "300 to 325 °C": "growth, with solid C favoured; the co-reactant by itself, from the clean face, goes on depositing its own metal", "350 to 375 °C": "no growth of CuAl, with solid C favoured; the co-reactant by itself, from the clean face, goes on depositing its own metal", "400 to 450 °C": "the cycles deposit an excess of the co-reactant's metal, off the film's composition, with solid C favoured; the co-reactant by itself, from the clean face, goes on depositing its own metal", "475 °C": "the cycles deposit an excess of the co-reactant's metal, off the film's composition, with solid AlN favoured; the co-reactant by itself, from the clean face, goes on depositing its own metal", "500 to 575 °C": "the cycles deposit an excess of the co-reactant's metal, off the film's composition, with solid C favoured; the co-reactant by itself, from the clean face, goes on depositing its own metal", "600 to 625 °C": "unlimited growth, off the film's composition, with solid C favoured; the co-reactant by itself, from the clean face, goes on depositing its own metal", "650 °C": "unlimited growth, off the film's composition, with solid C favoured; a dose converts or removes nearly all of the main solid within reach, so the amounts may depend on that assumed depth; the co-reactant by itself, from the clean face, goes on depositing its own metal"}, "°C": [100, 150, 200, 250, 300, 350, 400], "Cu in a cycle": [0, 0, 0, 0, 0.2, 0.1, 1.7], "Al in a cycle": [0, 0, 0, 0, 0.18, 0.23, 85], "Cu from the precursor alone, with no sink for its carbon": [0, 0, 0, 0, 0, 0, 0], "Cu from the precursor alone, if its residues can form solids, and its carbon graphite, with no barrier": [0, 0, 0, 0, 0, 0.0073, 0], "atoms from Al(C2H5)3 alone, in one dose after a long exposure of the clean face": [0, 0.095, 2.9, 35, 340, 2400, 13000], "still_changing_in_the_last_cycle": "350 to 375 °C", "earlier_cycles_that_did_grow_where_the_last_doesn't,_if_ten_or_more": {"350 °C": 78, "375 °C": 63}, "where_the_layer_swings_from_cycle_to_cycle_so_that_the_last_ones'_mean_is_given": "300 to 325 °C", "C left in broken ligands by its first dose": [11, 12, 12, 12, 12, 12, 11], "at_275_°C_where_the_cycles_give_no_growth": {"left_on_each_nm2": {"CH2C(CH2)N*": 3.7, "Al(iPr-amd)*": 1.7, "Cu*": 0.6, "Al*": 0.12}}}, "RPBE": {"outcomes": {"50 to 150 °C": "no growth of CuAl", "175 to 200 °C": "no growth of CuAl, with solid C favoured", "225 to 400 °C": "no growth of CuAl, with solid C favoured; the co-reactant by itself, from the clean face, goes on depositing its own metal", "425 °C": "growth, off the film's composition, with solid C favoured; the co-reactant by itself, from the clean face, goes on depositing its own metal", "450 °C": "the cycles deposit an excess of the co-reactant's metal, off the film's composition, with solid C favoured; the co-reactant by itself, from the clean face, goes on depositing its own metal", "475 °C": "the cycles deposit an excess of the co-reactant's metal, off the film's composition; the co-reactant by itself, from the clean face, goes on depositing its own metal", "500 °C": "unlimited growth, off the film's composition, with solid C favoured; the co-reactant by itself, from the clean face, goes on depositing its own metal", "525 to 550 °C": "the cycles deposit an excess of the co-reactant's metal, off the film's composition; the co-reactant by itself, from the clean face, goes on depositing its own metal", "575 °C": "the cycles deposit an excess of the co-reactant's metal, off the film's composition; a dose converts or removes nearly all of the main solid within reach, so the amounts may depend on that assumed depth; the co-reactant by itself, from the clean face, goes on depositing its own metal", "600 to 625 °C": "the cycles deposit an excess of the co-reactant's metal, off the film's composition; the co-reactant by itself, from the clean face, goes on depositing its own metal", "650 °C": "the cycles deposit an excess of the co-reactant's metal, off the film's composition; a dose converts or removes nearly all of the main solid within reach, so the amounts may depend on that assumed depth; the co-reactant by itself, from the clean face, goes on depositing its own metal"}, "°C": [100, 150, 200, 250, 300, 350, 400], "Cu in a cycle": [0, 0.009, 0, 0, 0, 0.0052, 0.011], "Al in a cycle": [0, 0, 0, 0, 0, 0.021, 0.062], "Cu from the precursor alone, with no sink for its carbon": [0, 0, 0.023, 0, 0, 0, 0], "Cu from the precursor alone, if its residues can form solids, and its carbon graphite, with no barrier": [0, 0, 0.023, 0, 0, 0.013, 0.0054], "atoms from Al(C2H5)3 alone, in one dose after a long exposure of the clean face": [0, 0, 0.043, 0.72, 5.8, 44, 76], "still_changing_in_the_last_cycle": "175 and 325 to 350 °C", "C left in broken ligands by its first dose": [0, 0.014, 0.36, 4.1, 11, 11, 11], "at_400_°C_where_the_cycles_give_no_growth": {"left_on_each_nm2": {"Al*": 6.6, "CHCN*": 5.1, "C*": 0.34, "CHCC*": 0.11}, "most_limiting_step": "CH* + C* → CHC*, in the dose and purge of Al(C2H5)3. Its barrier on the bare face is 1.63 eV. Made ten times faster both ways, it raises the growth a few cycles later from 0.011 to 0.033, the most of 31 tried that pile up no residue. Over the last 20 of 200 more cycles the mean growth is 0.042 with that haste, and 0.012 without."}}, "rev-vdW-DF2, if every adsorbate crowds every other": {"50 to 175 °C": "no growth of CuAl", "200 to 400 °C": "no growth of CuAl, with solid C favoured; the co-reactant by itself, from the clean face, goes on depositing its own metal", "425 to 475 °C": "the cycles deposit an excess of the co-reactant's metal, off the film's composition, with solid C favoured; the co-reactant by itself, from the clean face, goes on depositing its own metal", "500 to 550 °C": "the cycles deposit an excess of the co-reactant's metal, off the film's composition, with solid Al4C3 favoured; the co-reactant by itself, from the clean face, goes on depositing its own metal", "575 to 600 °C": "the cycles deposit an excess of the co-reactant's metal, off the film's composition, with solid C favoured; the co-reactant by itself, from the clean face, goes on depositing its own metal", "625 to 650 °C": "unlimited growth, off the film's composition, with solid C favoured; the co-reactant by itself, from the clean face, goes on depositing its own metal"}}, "one_simulated_cycle": {"about": "Cycle 100 of rev-vdW-DF2's simulation at 400 °C, on each nm². Only the largest amounts are given.", "doses": [{"dose": "[Cu(iPr-amd)]2", "gases_given_off_less_taken_up": {"[Cu(iPr-amd)]2(g)": -0.6, "H2(g)": 0.33, "CH3CCH(g)": 0.04}, "left_after_its_purge": {"Al*": 8.4, "CHCN*": 5.4, "Al(iPr-amd)*": 1.1, "C*": 0.13}, "change_in_solids": {"Al(s)": -3.4, "CuAl2(s)": 1.0, "Cu2Al3(s)": 0.066, "CuAl(s)": 0.045}}, {"dose": "Al(C2H5)3", "gases_given_off_less_taken_up": {"C2H4(g)": 1000, "H2(g)": 500, "Al(C2H5)3(g)": -350, "C2H6(g)": 18, "C2H2(g)": 3.4, "Al(iPr-amd)(C2H5)2(g)": 1.1, "CH3(g)": 0.06}, "left_after_its_purge": {"Al*": 8.5, "CHCN*": 5.3, "C*": 0.1}, "change_in_solids": {"Al(s)": 350}}]}, "simulated_window_up_to_400_°C": {"rev-vdW-DF2": "none", "r²SCAN+rVV10": "none", "optB88-vdW": "none", "RPBE": "none", "agreement": "No functional has one.", "rev-vdW-DF2, if every adsorbate crowds every other": "none"}}